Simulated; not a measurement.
{"formula": "LaFeSi2", "space_group": "Pnma", "property": "orbital make-up of the electronic states", "method": {"name": "r²SCAN, with Löwdin's projections of the states", "program": "our DFT code", "known_error": "In our tests on 61 crystals, our DFT code and VASP agreed within 0.05 eV on a centre and 1 point on a share nine times in ten, but another choice of orbitals often changes a share by 10 to 60% of itself, and typically moves a centre by 0.1 eV, or by 0.3 for an early metal's d and 0.7 for a metal's p."}, "notes": ["Our DFT code projects the states on free atoms' orbitals, made orthogonal by Löwdin's method, and our own script averages over energy, so counts and shares are approximate.", "A shell's centre is the mean energy of the middle 80% of its filled states, over all its element's atoms, and its marks are the means around their 10% and 90% points. Its count includes its share of the bonds, so a formally empty shell has one too.", "Energies are from the Fermi level, and states are counted down to −12 eV, or −17 for La 5d and Si 3p. A shell may have gaps between its marks, so its centre is a mean and needn't be a level. Weight in a distant band can pull a mark far out, and the centre too.", "Densities of states are of both spins, and are converged to about 5%, except beside narrow peaks and in dips. Those at the Fermi level are averaged over about 0.1 eV, so beside a steep edge they take in its tail.", "The rest of the states lies in shells that aren't named, such as most elements' outer s, or in no orbital, as between the atoms. Most metals' empty p shells aren't projected on, so their neighbours' counts and shares take in part of that weight.", "The d shell of La is wide enough to take in part of the neighbours' states, so its weight in the filled states and at the Fermi level can be too high.", "The f shell of La is empty in the free atom, so its count is mixed in from other states, and its weight in the filled states and at the Fermi level depends much on the projection.", "The remaining notes are on the crystal's structure and ground state.", "r²SCAN puts the magnetic metals Cr, Fe and Co too low in energy beside many of their compounds, so one that has been made can seem unstable, most of all where that element is among its competing phases.", "r²SCAN can give a metal moments that are too large, or that the real one lacks, and can choose the wrong order."], "values": {"filled_shells": {"La 5d": {"electrons_per_atom": 2.4, "centre_eV": -2.63, "lower_mark_eV": -8.0, "upper_mark_eV": -0.5}, "La 4f": {"electrons_per_atom": 0.2, "centre_eV": -1.79, "lower_mark_eV": -5.5, "upper_mark_eV": -0.3}, "Fe 3d": {"electrons_per_atom": 6.8, "centre_eV": -2.37, "lower_mark_eV": -4.1, "upper_mark_eV": -0.5}, "Si 3p": {"electrons_per_atom": 2.9, "centre_eV": -3.32, "lower_mark_eV": -7.9, "upper_mark_eV": -1.0}}, "states_at_the_fermi_level_per_eV_per_atom": 0.48, "mean_states_per_eV_per_atom_in_ranges_from_the_fermi_level": {"−1.5 to 0 eV": 0.69, "−0.3 to 0 eV": 0.53, "0 to 0.3 eV": 0.44, "0 to 1.5 eV": 0.54}, "shares_at_the_fermi_level_percent": {"Fe 3d": 49, "La 5d": 21, "Si 3p": 18, "La 4f": 4, "the rest": 8}, "states_at_the_fermi_level_per_eV_per_atom_of_its_element": {"La 5d": 0.41, "La 4f": 0.075, "Fe 3d": 0.94, "Si 3p": 0.17}}, "structure": {"cell": {"a": 7.261, "b": 3.95, "c": 10.43}, "sites": [["La", "4c", 0.1444, 0.25, 0.1268], ["Fe", "4c", 0.5018, 0.25, 0.8879], ["Si", "4c", 0.1871, 0.25, 0.4265], ["Si", "4c", 0.177, 0.25, 0.8182]], "relaxed_in": "r²SCAN", "starting_structure": "a calculated one from the Alexandria database"}, "ground_state": {"method": "r²SCAN", "program": "our DFT code", "energy_above_hull_meV_per_atom": 35, "magnetic_order": "antiferromagnetic"}, "notes_on_the_results": {"notes": ["Within 1.5 eV of the Fermi level the density of states, per eV and atom and averaged over about 0.1 eV, is highest (0.89) at −0.85 eV. Within 1.5 eV of the Fermi level it is lowest (0.37) at +0.50 eV.", "The remaining notes are on the crystal's structure and ground state.", "Another structure of this formula, one from the Materials Project in space group Cmcm, lies 31 meV per atom below the crystal."]}, "run_times": {"this_property": ["Our DFT code, r²SCAN single point with density of states (16 atoms, 180 k-points, 1,071-point k-mesh for the density of states, spin-polarised): 2.6 min on 16 vCPUs (Intel Xeon)."]}}